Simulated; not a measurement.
{"formula": "Na2CeCuF8", "space_group": "P-1", "property": "magnetic ordering temperature, exchange couplings and magnons", "method": {"name": "r²SCAN+U (U = 3 eV on Cu) fit to collinear orders' energies, with a classical Monte Carlo", "program": "The DFT code and UppASD 6.0.2", "known_error": "Our tests had too few crystals with such spins to give its error."}, "notes": ["These values belong to the calculated collinear order, which may well not be the real one, and another order would have others.", "The couplings are from the energies of collinear orders, with the relaxed crystal held. 14 runs were made, in cells of up to 24 atoms. The k-meshes have 30 to 36 points.", "The Curie–Weiss temperature is much rougher than an ordering temperature, and can have the wrong sign where couplings compete.", "With the same couplings, quantum spins S would have mean-field and Curie–Weiss temperatures (S + 1)/S times as large as these classical ones.", "With a U the couplings and magnons may still be too strong. Classical spins order too low, which can hide that in the temperature.", "The remaining notes are on the crystal's structure and ground state.", "In our tests on five chlorides and bromides, the gap in r²SCAN with a U was up to 1.5 eV too narrow. We have tested no fluoride, whose gap may be several eV too narrow.", "r²SCAN+U can choose the wrong magnetic order, or give one to a crystal that really has none."], "caution": "Some of these results are doubtful; see the notes after them.", "structure": {"cell": {"a": 3.87, "b": 5.267, "c": 7.889, "alpha": 86.35, "beta": 89.85, "gamma": 87.77}, "sites": [["Na", "2i", 0.4921, 0.4621, 0.2845], ["Ce", "1a", 0, 0, 0], ["Cu", "1b", 0, 0, 0.5], ["F", "2i", 0.0182, 0.3283, 0.8253], ["F", "2i", 0.0249, 0.1488, 0.2706], ["F", "2i", 0.3694, 0.7671, 0.4677], ["F", "2i", 0.496, 0.7778, 0.9515]], "relaxed_in": "r²SCAN+U (U = 3 eV on Cu)", "starting_structure": "a calculated one from the Alexandria database"}, "values": {"curie_temperature_K": null}, "ground_state": {"method": "r²SCAN+U", "program": "dft", "energy_above_hull_meV_per_atom": 39, "magnetic_order": "ferromagnetic", "kind_of_order_is_decided_in_this_method": false}, "notes_on_the_results": {"notes": ["Without a U, this fit gave KCuF₃ five times its measured temperature, so with spins on Cu none of the figures below is given as a value.", "They are fitted to E = −Σ J e·e over pairs of unit vectors, so a positive J favours parallel spins. There are 4 couplings, out to 7.9 Å, which take in those of longer bonds. The fit has no separate term for 2 bonds within that reach, the shortest at 6.66 Å, so their couplings are either missing or taken in by others. The fit misses the energies by 0.00 meV per spin, where those energies span 0.26 meV per spin. The spins are Cu 1.0 μB, by the orders' net moments. One of the orders lies 0.12 meV per spin below the calculated order.", "The chief couplings in meV, each with the first atom's number of such neighbours: Cu–Cu 0.00 (2 at 3.87 Å), −0.01 (2 at 5.27 Å), −0.06 (2 at 6.41 Å), +0.07 (2 at 7.89 Å).", "All of one atom's couplings add up to: Cu +0.01 meV.", "Cooled in UppASD, the model ends in another collinear order, 0.12 meV per spin below this order. That gain is 96.5% of the cooled state's energy. In that state the Cu–Cu pairs at 5.27 Å that are parallel in this order have a mean cosine of −1.00, and the Cu–Cu pairs at 6.41 Å that are parallel in this order have a mean cosine of −1.00.", "In a classical Monte Carlo (UppASD) the cooled state orders at 0.52 K, against 0.97 K in mean field. That state isn't the collinear order that was calculated. In one direction the order has next to no stiffness, so the Monte Carlo's figure depends much on the shape of the sample that was simulated, and isn't given as a value. The Curie–Weiss temperature is +0.03 K for these classical spins.", "The remaining notes are on the crystal's structure and ground state.", "The magnetic order is undecided, since the lowest states are too close to rank with confidence."]}, "run_times": {"this_property": ["r²SCAN+U single point, 14 runs (24 atoms, spin-polarised): from 21 s (30 k-points) to 46 s (32 k-points) on 16 vCPUs, summing to 7.0 min.", "UppASD, classical Heisenberg Monte Carlo temperature scan with the model's ground state (1 spin and 4 couplings per cell, supercells of some thousands of spins): 33 s on 16 vCPUs (AMD EPYC).", "Together these used 2.0 vCPU-hours."]}}